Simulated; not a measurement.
{"material": "amorphous SiO₂/largely crystalline HfO₂ with an oxide layer of 50% Ho and 50% Tl", "family": "dipole layers between amorphous silica and largely crystalline hafnia", "design": {"dopant": "Ho", "codopant": "Tl", "share": 50}, "added_cations_1e14_per_cm2": {"Ho": 3.63, "Tl": 3.63}, "method": "Learned potentials made this structure. NEP89 quenched the two films, and PET-MAD relaxed them, and then, with every mass set to 25 u, melted the middle of the stack at 5000 K, held it at 3200 K for 4.5 ps, cooled it to 1400 K in 9 ps and then to 100 K, and relaxed it. r²SCAN in our DFT code at 500 eV (PAW, Γ point, dipole correction) then relaxed it for up to 12 steps, towards 0.12 eV/Å. Atoms tagged 0 stayed where the potentials put them, and those tagged 2 moved as one body. The undoped stacks' and crystalline oxides' values were calculated beforehand in our DFT code, with the same PAW files. A threshold shift is the vacuum step of a blank, which is the same stack with a layer of HfO₂, less this stack's. The learned potential is poor for open 4f shells, so it melted Y in place of Ho, and only the DFT relaxation tells the two apart. There Ho is trivalent, with its 4f electrons held in the core, so their levels are left out of the gap.", "check_against_measurements": "This method missed its check: for six elements, differences between mean shifts were 0.32 V off, where 0.25 was allowed and predicting no change gives 0.44. That supports a large change's direction, and not its size. The other quantities are unchecked. No measured shift was compared for Ho. No measured shift was compared for Tl.", "limits": "There is no silicon channel, gate metal or fixed charge, and the layer was put at the interface by hand. The potentials have no explicit long-range electrostatics. PET-MAD's energies favour large dipoles more than r²SCAN's do, so it probably exaggerates differences between layers. The slab's free faces can set its gap. The melt's height is fixed by an assumed volume for each oxide, which the added thickness mostly repeats.", "note": "This is one small glass. Its step scatters from glass to glass by 0.6 to 1.2 V, depending on the layer, so only the mean of many is a prediction. A state's shares are as our DFT code divides it among the atoms, and another division would give other shares.", "caution": "Some of these results are doubtful; see the notes after them.", "zero_of_the_shifts": "The blank only adds HfO₂ to HfO₂, which should shift nothing, yet its vacuum step lies 0.26 ± 0.05 V from that of the stack with no layer, for an unknown cause. So the zero of these shifts is unsure by about that much, and those from the blank were mostly more negative than the measured ones.", "threshold_shift_of_all_cells_V": {"mean": -0.807, "standard_error": 0.076, "cells": 126, "mean_from_the_stack_with_no_layer": -0.536}, "r2SCAN": {"vacuum_step_hafnia_less_silica_eV": 1.032, "slab_gap_eV": 2.717, "highest_filled_state_shares": {"O": 0.81, "Si": 0.0, "Hf": 0.04, "Tl": 0.14, "Ho": 0.0}, "lowest_empty_state_shares": {"O": 0.39, "Si": 0.05, "Hf": 0.0, "Tl": 0.55, "Ho": 0.0}, "threshold_shift_V": -1.806, "largest_force_left_eV_per_angstrom": 0.05, "dopants": {"Ho": {"effective_coordination_number": 5.27, "oxygen_bond_angstrom": 2.235, "share_of_its_oxygens_on_Si": 0.39, "share_of_its_oxygens_on_Hf": 0.72}, "Tl": {"effective_coordination_number": 3.91, "oxygen_bond_angstrom": 2.708, "share_of_its_oxygens_on_Si": 0.4, "share_of_its_oxygens_on_Hf": 0.73}}, "Si_O_Si_bridges": 43, "oxygens_on_one_Si": 10, "O_O_bonds": 0}, "structure_from_the_learned_potentials": {"cell_angstrom": [10.5, 10.5, 29.0], "elements": "O O O O O O Si O O O O Si O Si O O O O O O Si Si O O O Si O O Si Si O O Si O O O Si Si O O O Si O Si O Si O O O O O Si Si Si O O Si Si O Si O Si O Si O O O Si O O O Si O O O Hf O O O Hf Hf Hf O O O Hf Hf O O O O O O O O O O O Hf O O Hf O Hf O Hf O O Hf Hf O O Hf O O Hf Hf Hf O O O O O Hf Hf Hf O O O O O O Hf O O O Hf Hf O O Hf Hf O O Tl O Tl Ho Tl O O O O O Ho Tl Ho Ho O O", "tags": "1000110101101101010001000110101111010011010010111001100011011011001000101211222212112122121222211111122121122121211221122221211112122112111222121111111111111111", "positions_angstrom": [[0.018, 5.2, 12.67], [0.661, 9.747, 8.051], [6.392, 0.08, 5.786], [7.056, 6.276, 7.676], [9.15, 0.828, 11.394], [6.65, 4.386, 9.599], [3.548, 4.322, 8.298], [2.326, 7.447, 13.835], [1.014, 5.761, 5.428], [0.291, 7.253, 10.354], [6.779, 7.796, 12.557], [2.032, 4.522, 5.727], [4.658, 6.242, 11.656], [7.159, 9.064, 9.745], [0.21, 8.219, 5.933], [8.894, 2.273, 9.381], [8.786, 9.761, 6.775], [3.606, 5.354, 9.527], [6.623, 9.384, 8.2], [3.448, 2.837, 8.945], [7.683, 5.137, 8.606], [5.468, 7.65, 11.684], [4.848, 4.446, 7.328], [6.923, 8.059, 5.85], [3.56, 4.6, 5.075], [10.301, 6.082, 9.386], [4.846, 3.73, 11.333], [0.083, 6.417, 7.839], [1.436, 10.469, 9.275], [8.781, 2.547, 7.8], [8.773, 8.827, 9.817], [2.423, 4.567, 11.786], [3.683, 8.32, 13.695], [1.005, 9.585, 10.539], [0.452, 0.403, 5.672], [0.132, 2.934, 11.554], [10.4, 6.648, 6.229], [6.131, 1.59, 6.353], [0.618, 4.8, 9.928], [7.161, 0.653, 13.228], [1.228, 3.154, 5.278], [0.818, 4.412, 11.507], [7.602, 1.926, 6.912], [0.953, 1.858, 6.239], [8.628, 10.006, 15.076], [5.069, 4.354, 5.721], [8.722, 5.872, 9.6], [6.018, 7.914, 10.124], [6.877, 2.219, 11.12], [2.431, 1.623, 6.848], [10.278, 2.245, 7.293], [10.013, 1.87, 10.503], [7.523, 0.867, 11.677], [3.51, 1.493, 8.04], [5.62, 2.829, 5.401], [5.017, 1.381, 7.507], [8.078, 0.969, 14.595], [6.478, 3.771, 11.134], [8.871, 6.285, 5.743], [3.85, 4.972, 11.129], [0.822, 1.409, 9.649], [7.275, 6.494, 6.084], [7.266, 4.505, 12.296], [10.13, 8.678, 10.8], [2.263, 4.556, 7.339], [8.531, 4.134, 7.668], [6.805, 10.256, 10.745], [10.399, 9.663, 6.605], [6.222, 5.468, 5.329], [3.064, 0.186, 8.85], [4.849, 7.408, 14.434], [7.186, 9.444, 6.665], [3.402, 8.333, 16.867], [4.034, 10.325, 23.913], [4.35, 1.293, 20.22], [9.157, 7.893, 19.538], [9.27, 2.679, 21.911], [7.53, 7.885, 23.867], [7.536, 10.328, 23.916], [5.781, 3.926, 23.495], [5.631, 2.859, 19.845], [7.533, 1.268, 22.39], [6.993, 1.245, 20.207], [2.228, 2.993, 18.181], [4.032, 2.632, 23.862], [0.608, 1.76, 18.574], [4.036, 6.512, 22.389], [9.283, 0.148, 22.102], [0.414, 6.649, 15.756], [4.031, 5.076, 23.921], [0.728, 0.925, 20.326], [2.276, 2.672, 21.91], [0.536, 5.072, 23.925], [9.278, 7.926, 21.91], [5.785, 0.149, 22.098], [7.871, 6.41, 20.367], [3.67, 1.41, 15.987], [5.687, 2.951, 17.746], [2.065, 4.606, 19.649], [7.515, 9.09, 19.398], [8.562, 6.633, 14.433], [5.786, 9.178, 23.488], [5.779, 2.676, 21.907], [4.295, 9.988, 16.348], [7.531, 5.077, 23.925], [9.182, 4.788, 20.026], [9.39, 8.422, 17.529], [0.526, 2.63, 23.866], [9.28, 3.927, 23.5], [5.742, 10.097, 19.909], [5.785, 5.397, 22.105], [1.833, 0.151, 18.141], [7.533, 6.516, 22.395], [3.474, 9.758, 14.399], [7.205, 7.497, 16.5], [2.287, 9.174, 23.488], [0.537, 6.51, 22.393], [7.792, 2.933, 17.283], [0.478, 8.644, 19.828], [2.292, 7.921, 21.903], [7.526, 2.634, 23.868], [4.04, 7.883, 23.861], [9.284, 5.4, 22.113], [2.031, 9.763, 19.936], [4.033, 1.263, 22.388], [9.034, 6.576, 16.54], [0.502, 5.886, 20.401], [5.566, 10.345, 17.943], [9.319, 5.998, 18.428], [0.542, 7.88, 23.86], [3.952, 9.112, 19.958], [2.285, 5.394, 22.103], [9.284, 9.179, 23.493], [2.475, 5.809, 18.243], [7.632, 3.692, 19.236], [0.534, 10.321, 23.919], [6.783, 7.973, 14.578], [3.812, 3.072, 16.974], [4.097, 4.211, 19.937], [2.281, 0.146, 22.099], [0.532, 1.262, 22.392], [2.282, 3.926, 23.495], [9.301, 1.639, 17.699], [5.786, 7.925, 21.903], [4.97, 6.866, 18.767], [8.996, 2.234, 14.19], [3.639, 1.537, 13.436], [8.698, 4.341, 13.844], [0.738, 9.637, 16.063], [0.201, 3.553, 19.459], [9.805, 8.69, 12.334], [7.219, 1.508, 15.921], [8.402, 4.469, 16.191], [4.255, 8.648, 12.16], [7.623, 9.797, 17.131], [4.127, 7.886, 8.366], [0.137, 7.21, 13.608], [2.617, 6.448, 16.128], [3.55, 4.508, 15.767], [6.025, 9.606, 15.446]]}, "structure_after_r2SCAN": {"cell_angstrom": [10.5, 10.5, 29.0], "elements": "O O O O O O Si O O O O Si O Si O O O O O O Si Si O O O Si O O Si Si O O Si O O O Si Si O O O Si O Si O Si O O O O O Si Si Si O O Si Si O Si O Si O Si O O O Si O O O Si O O O Hf O O O Hf Hf Hf O O O Hf Hf O O O O O O O O O O O Hf O O Hf O Hf O Hf O O Hf Hf O O Hf O O Hf Hf Hf O O O O O Hf Hf Hf O O O O O O Hf O O O Hf Hf O O Hf Hf O O Tl O Tl Ho Tl O O O O O Ho Tl Ho Ho O O", "tags": "1000110101101101010001000110101111010011010010111001100011011011001000101211222212112122121222211111122121122121211221122221211112122112111222121111111111111111", "positions_angstrom": [[0.067, 5.213, 12.661], [0.661, 9.747, 8.051], [6.392, 0.08, 5.786], [7.056, 6.276, 7.676], [9.145, 0.83, 11.39], [6.65, 4.391, 9.588], [3.548, 4.322, 8.298], [2.437, 7.552, 13.807], [1.014, 5.761, 5.428], [0.29, 7.26, 10.355], [6.882, 7.82, 12.493], [2.032, 4.522, 5.727], [4.667, 6.282, 11.656], [7.169, 9.068, 9.758], [0.21, 8.219, 5.933], [8.904, 2.272, 9.375], [8.786, 9.761, 6.775], [3.626, 5.359, 9.519], [6.623, 9.384, 8.2], [3.448, 2.837, 8.945], [7.683, 5.137, 8.606], [5.515, 7.673, 11.713], [4.848, 4.446, 7.328], [6.923, 8.059, 5.85], [3.56, 4.6, 5.075], [10.301, 6.09, 9.392], [4.874, 3.762, 11.337], [0.083, 6.417, 7.839], [1.439, 10.463, 9.281], [8.781, 2.547, 7.8], [8.787, 8.842, 9.816], [2.446, 4.58, 11.756], [3.794, 8.437, 13.692], [1.016, 9.576, 10.535], [0.452, 0.403, 5.672], [0.15, 2.941, 11.535], [10.4, 6.648, 6.229], [6.131, 1.59, 6.353], [0.623, 4.81, 9.919], [7.131, 0.714, 13.225], [1.228, 3.154, 5.278], [0.844, 4.413, 11.496], [7.602, 1.926, 6.912], [0.953, 1.858, 6.239], [8.577, 9.916, 14.895], [5.069, 4.354, 5.721], [8.723, 5.88, 9.592], [6.044, 7.91, 10.122], [6.877, 2.228, 11.075], [2.431, 1.623, 6.848], [10.278, 2.245, 7.293], [10.016, 1.868, 10.507], [7.516, 0.894, 11.676], [3.51, 1.493, 8.04], [5.62, 2.829, 5.401], [5.017, 1.381, 7.507], [8.135, 0.976, 14.56], [6.5, 3.783, 11.132], [8.871, 6.285, 5.743], [3.881, 5.001, 11.133], [0.821, 1.4, 9.644], [7.275, 6.494, 6.084], [7.324, 4.506, 12.271], [10.133, 8.685, 10.818], [2.263, 4.556, 7.339], [8.531, 4.134, 7.668], [6.812, 10.274, 10.736], [10.399, 9.663, 6.605], [6.222, 5.468, 5.329], [3.064, 0.186, 8.85], [5.01, 7.566, 14.356], [7.186, 9.444, 6.665], [3.503, 8.482, 16.807], [4.301, 10.586, 23.844], [4.61, 1.523, 20.166], [9.421, 8.056, 19.458], [9.537, 2.939, 21.843], [7.797, 8.146, 23.799], [7.803, 10.588, 23.847], [6.048, 4.187, 23.427], [5.883, 3.081, 19.78], [7.8, 1.528, 22.322], [7.246, 1.453, 20.106], [2.556, 3.247, 18.121], [4.298, 2.893, 23.794], [0.973, 2.001, 18.517], [4.303, 6.773, 22.321], [9.55, 0.409, 22.033], [0.553, 6.739, 15.701], [4.297, 5.336, 23.852], [1.01, 1.133, 20.252], [2.543, 2.933, 21.842], [0.803, 5.333, 23.856], [9.545, 8.187, 21.841], [6.052, 0.41, 22.03], [8.157, 6.605, 20.298], [3.889, 1.639, 15.851], [5.939, 3.106, 17.678], [2.347, 4.846, 19.628], [7.746, 9.264, 19.334], [8.703, 6.684, 14.367], [6.052, 9.438, 23.419], [6.046, 2.936, 21.839], [4.366, 10.18, 16.377], [7.798, 5.338, 23.856], [9.47, 4.952, 19.999], [9.526, 8.526, 17.435], [0.793, 2.891, 23.797], [9.547, 4.188, 23.431], [5.999, 10.278, 19.891], [6.052, 5.657, 22.037], [2.232, 0.381, 18.08], [7.8, 6.776, 22.327], [3.566, 9.879, 14.387], [7.35, 7.605, 16.408], [2.554, 9.435, 23.419], [0.804, 6.77, 22.324], [8.065, 3.026, 17.28], [0.735, 8.873, 19.666], [2.559, 8.182, 21.835], [7.792, 2.894, 23.799], [4.307, 8.144, 23.792], [9.551, 5.661, 22.044], [2.298, 9.969, 19.907], [4.3, 1.524, 22.319], [9.174, 6.649, 16.489], [0.738, 6.146, 20.322], [5.705, 10.465, 17.922], [9.562, 6.1, 18.344], [0.808, 8.141, 23.791], [4.205, 9.305, 19.942], [2.551, 5.655, 22.034], [9.551, 9.439, 23.424], [2.71, 6.047, 18.203], [7.922, 3.865, 19.164], [0.801, 10.582, 23.85], [6.99, 8.18, 14.512], [4.092, 3.279, 16.872], [4.377, 4.466, 19.898], [2.548, 0.407, 22.03], [0.799, 1.523, 22.324], [2.549, 4.186, 23.427], [9.72, 1.933, 17.58], [6.052, 8.185, 21.835], [5.142, 7.106, 18.607], [9.022, 2.247, 14.093], [3.584, 1.571, 13.379], [8.754, 4.399, 13.83], [0.855, 9.732, 16.179], [0.537, 3.755, 19.468], [9.846, 8.7, 12.352], [7.486, 1.469, 16.004], [8.55, 4.544, 16.109], [4.33, 8.724, 12.123], [7.681, 9.812, 17.087], [4.152, 7.915, 8.463], [0.265, 7.223, 13.584], [2.75, 6.6, 16.101], [3.814, 4.755, 15.726], [6.063, 9.695, 15.473]]}, "notes_on_the_results": {"known_limit": "Where our DFT code holds a lanthanide's 4f shell in the core, it uses pslibrary's PAW files with an added f projector. That projector was set by agreement with VASP, so a repeat in VASP isn't wholly independent. "}, "run_times": ["melt and quench of 2 cells with the learned potential PET-MAD, 64 runs (160 atoms): 2,707 to 10,926 s each on 4 vCPUs (AMD EPYC, Intel Xeon).", "r²SCAN relaxation in our DFT code, 126 runs (160 atoms): 123 to 1,698 s each on 16 vCPUs (AMD EPYC, Intel Xeon).", "HSE06 single point in our DFT code, 4 runs (160 atoms): 469 to 783 s each on 16 vCPUs (AMD EPYC, Intel Xeon)."]}